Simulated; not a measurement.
{"formula": "BaSr3Ge2", "space_group": "Pmc2_1", "property": "infrared spectrum", "method": {"name": "r²SCAN, from the harmonic vibrations at Γ and the Born charges", "program": "dft", "known_error": "In our tests of r²SCAN on 200 measured infrared and Raman lines of 41 crystals, half of the frequencies were within 1.6% and nine in ten within 7%, soft ones worst, but no intensity was compared with a measurement."}, "notes": ["By symmetry, the optical modes are 6A2, seen in Raman spectra alone; and 11A1 + 5B1 + 11B2, seen in both Raman and infrared spectra.", "Only a few kinds of bond are examined in naming a mode's motion, so it may also stretch others.", "The lines are at their harmonic, transverse frequencies. Stability away from Γ wasn't calculated. Intensities are areas, averaged over directions and for a mole of the formula as it's written. A relative one has the largest as 100, and is null where symmetry forbids the line. Brackets give the direction of the field that is absorbed. Only the main shares of the kinetic energy are given."], "caution": "Some of these results are doubtful; see the notes after them.", "structure": {"cell": {"a": 5.222, "b": 9.624, "c": 8.385}, "sites": [["Ba", "2a", 0, 0.076, 0], ["Sr", "2a", 0, 0.3323, 0.3714], ["Sr", "2b", 0.5, 0.1735, 0.6665], ["Sr", "2b", 0.5, 0.4254, 0.0426], ["Ge", "2a", 0, 0.3538, 0.7575], ["Ge", "2b", 0.5, 0.1523, 0.2777]], "relaxed_in": "r²SCAN", "starting_structure": "a calculated one from the Alexandria database"}, "values": {"infrared_active_lines": 27, "strongest_line_cm-1": 72, "its_intensity_km_per_mol": 305, "total_intensity_km_per_mol": 1720, "highest_polar_longitudinal_frequency_cm-1": 166, "lines": [{"frequency_cm-1": 50, "symmetry": "A2", "relative_intensity": null, "raman_active": true, "kinetic_energy": "Ba 60%, Sr 22%, Ge 18%"}, {"frequency_cm-1": 51, "symmetry": "A1 (∥ c)", "relative_intensity": 11, "raman_active": true, "kinetic_energy": "Ba 53%, Sr 37%"}, {"frequency_cm-1": 54, "symmetry": "B2 (∥ b)", "relative_intensity": 9, "raman_active": true, "kinetic_energy": "Sr 53%, Ba 31%, Ge 15%"}, {"frequency_cm-1": 55, "symmetry": "B1 (∥ a)", "relative_intensity": 4, "raman_active": true, "kinetic_energy": "Sr 62%, Ba 22%, Ge 16%"}, {"frequency_cm-1": 57, "symmetry": "A1 (∥ c)", "relative_intensity": 0, "raman_active": true, "kinetic_energy": "Ba 49%, Sr 38%", "motion": "stretches Ba–Ge"}, {"frequency_cm-1": 68, "symmetry": "A2", "relative_intensity": null, "raman_active": true, "kinetic_energy": "Ge 44%, Sr 30%, Ba 27%"}, {"frequency_cm-1": 68, "symmetry": "B2 (∥ b)", "relative_intensity": 2, "raman_active": true, "kinetic_energy": "Sr 71%, Ba 27%"}, {"frequency_cm-1": 71, "symmetry": "A1 (∥ c)", "relative_intensity": 4, "raman_active": true, "kinetic_energy": "Sr 75%, Ba 21%"}, {"frequency_cm-1": 72, "symmetry": "B1 (∥ a)", "relative_intensity": 100, "raman_active": true, "kinetic_energy": "Ba 46%, Ge 37%, Sr 17%", "motion": "stretches Ba–Ge and Sr–Ge"}, {"frequency_cm-1": 75, "symmetry": "A2", "relative_intensity": null, "raman_active": true, "kinetic_energy": "Sr 89%"}, {"frequency_cm-1": 81, "symmetry": "A1 (∥ c)", "relative_intensity": 0, "raman_active": true, "kinetic_energy": "Sr 54%, Ge 35%"}, {"frequency_cm-1": 84, "symmetry": "A2", "relative_intensity": null, "raman_active": true, "kinetic_energy": "Ge 57%, Sr 35%", "motion": "stretches Ba–Ge"}, {"frequency_cm-1": 85, "symmetry": "A1 (∥ c)", "relative_intensity": 49, "raman_active": true, "kinetic_energy": "Sr 68%, Ge 19%"}, {"frequency_cm-1": 89, "symmetry": "B2 (∥ b)", "relative_intensity": 7, "raman_active": true, "kinetic_energy": "Ba 59%, Ge 23%, Sr 17%"}, {"frequency_cm-1": 98, "symmetry": "B1 (∥ a)", "relative_intensity": 21, "raman_active": true, "kinetic_energy": "Ge 66%, Sr 31%"}, {"frequency_cm-1": 99, "symmetry": "B2 (∥ b)", "relative_intensity": 13, "raman_active": true, "kinetic_energy": "Sr 63%, Ge 29%"}, {"frequency_cm-1": 104, "symmetry": "B2 (∥ b)", "relative_intensity": 6, "raman_active": true, "kinetic_energy": "Sr 79%, Ge 18%"}, {"frequency_cm-1": 105, "symmetry": "A1 (∥ c)", "relative_intensity": 3, "raman_active": true, "kinetic_energy": "Ge 84%"}, {"frequency_cm-1": 113, "symmetry": "B2 (∥ b)", "relative_intensity": 25, "raman_active": true, "kinetic_energy": "Ge 42%, Sr 34%, Ba 24%", "motion": "stretches Sr–Ge"}, {"frequency_cm-1": 115, "symmetry": "A1 (∥ c)", "relative_intensity": 18, "raman_active": true, "kinetic_energy": "Sr 68%, Ge 28%"}, {"frequency_cm-1": 116, "symmetry": "B2 (∥ b)", "relative_intensity": 24, "raman_active": true, "kinetic_energy": "Sr 46%, Ge 45%", "motion": "stretches Sr–Ge"}, {"frequency_cm-1": 118, "symmetry": "A1 (∥ c)", "relative_intensity": 99, "raman_active": true, "kinetic_energy": "Sr 51%, Ge 44%", "motion": "stretches Sr–Ge"}, {"frequency_cm-1": 123, "symmetry": "B2 (∥ b)", "relative_intensity": 4, "raman_active": true, "kinetic_energy": "Ge 57%, Sr 34%"}, {"frequency_cm-1": 126, "symmetry": "A1 (∥ c)", "relative_intensity": 0, "raman_active": true, "kinetic_energy": "Sr 68%, Ge 19%"}, {"frequency_cm-1": 129, "symmetry": "A2", "relative_intensity": null, "raman_active": true, "kinetic_energy": "Sr 61%, Ge 39%", "motion": "stretches Sr–Ge"}, {"frequency_cm-1": 131, "symmetry": "B2 (∥ b)", "relative_intensity": 0, "raman_active": true, "kinetic_energy": "Sr 60%, Ge 40%"}, {"frequency_cm-1": 131, "symmetry": "B1 (∥ a)", "relative_intensity": 76, "raman_active": true, "kinetic_energy": "Sr 63%, Ge 35%", "motion": "stretches Sr–Ge"}, {"frequency_cm-1": 137, "symmetry": "A2", "relative_intensity": null, "raman_active": true, "kinetic_energy": "Sr 64%, Ge 36%", "motion": "stretches Sr–Ge"}, {"frequency_cm-1": 138, "symmetry": "B2 (∥ b)", "relative_intensity": 46, "raman_active": true, "kinetic_energy": "Sr 56%, Ge 43%", "motion": "stretches Sr–Ge"}, {"frequency_cm-1": 140, "symmetry": "B1 (∥ a)", "relative_intensity": 5, "raman_active": true, "kinetic_energy": "Sr 79%, Ge 19%", "motion": "stretches Sr–Ge"}, {"frequency_cm-1": 142, "symmetry": "A1 (∥ c)", "relative_intensity": 0, "raman_active": true, "kinetic_energy": "Sr 50%, Ge 49%", "motion": "stretches Sr–Ge"}, {"frequency_cm-1": 148, "symmetry": "A1 (∥ c)", "relative_intensity": 4, "raman_active": true, "kinetic_energy": "Ge 70%, Sr 28%", "motion": "stretches Sr–Ge"}, {"frequency_cm-1": 149, "symmetry": "B2 (∥ b)", "relative_intensity": 34, "raman_active": true, "kinetic_energy": "Ge 59%, Sr 37%", "motion": "stretches Sr–Ge"}]}, "ground_state": {"method": "r²SCAN", "program": "dft", "energy_above_hull_meV_per_atom": 4, "magnetic_order": "none"}, "notes_on_the_results": {"notes": ["The second strongest line, at 118 cm⁻¹, is 99% as strong as the strongest, so a small error could make them change places.", "The Born charges, as means over directions and each element's atoms, are 2.35 for Ba, 1.84 for Sr and −3.93 for Ge. A line's dipole needn't follow from the mean Born charges, since their principal values run from 1.45 to 2.52 for Sr.", "The remaining notes are on the crystal's structure and ground state.", "In r²SCAN, a gap as narrow as this crystal's is often half the real one, or less."]}, "run_times": {"this_property": ["r²SCAN DFPT Γ-point phonons, permittivity and Born charges with their ground state (12 atoms, 90 k-points, further k-points of its own for the field's response): 5.0 min on 16 vCPUs (Intel Xeon)."]}}